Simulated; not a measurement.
{"formula": "LaY5Mg6", "space_group": "Cmmm", "property": "magnetic moments under pressure", "method": {"name": "r²SCAN, from cells of slightly less and more volume with the shape and atoms relaxed, at 0 K", "program": "dft", "known_error": "In our tests of r²SCAN on three strongly magnetic metals, the net moment's fall with pressure was within 12% of the measured one in two of them, but three times too small in YFe₂, and in 29 crystals whose d ln m/d ln V was 1 or more, another meta-GGA found no magnetic order in half, and typically differed by a factor of two in the rest."}, "caution": "The crystal's structure or ground state is in some doubt; see the notes after the results.", "structure": {"cell": {"a": 5.427, "b": 16.284, "c": 7.693}, "sites": [["La", "2a", 0, 0, 0], ["Y", "2d", 0, 0, 0.5], ["Y", "4i", 0, 0.3318, 0], ["Y", "4j", 0, 0.3364, 0.5], ["Mg", "4l", 0, 0.5, 0.255], ["Mg", "8n", 0, 0.1694, 0.2559]], "relaxed_in": "r²SCAN", "starting_structure": "a calculated one from the Alexandria database"}, "values": {"log_moment_slope_with_log_volume": 0.8, "hydrostatic_bulk_modulus_GPa": 40.9}, "ground_state": {"method": "r²SCAN", "program": "dft", "energy_above_hull_meV_per_atom": 6, "magnetic_order": "ferrimagnetic", "kind_of_order_is_decided_in_this_method": false}, "notes_on_the_results": {"notes": ["With 2% less and more volume (steps of 0.02 in ln V), and the shape and atoms relaxed, in the same magnetic order, the pressure changes by +0.84 and −0.79 GPa, which is a bulk modulus of 40.9 GPa. Each 1% of volume changes a by 0.33%, b by 0.32% and c by 0.35%.", "The integral of the spin density's size, which is 0.11 μB per atom, changes by −1.57% when squeezed and by +1.63% when stretched, so d ln m/d ln V is 0.80. The net moment changes by +0.016 and −0.036 μB per formula unit.", "The remaining notes are on the crystal's structure and ground state.", "The magnetic order is undecided, since the lowest states are too close to rank with confidence. DFT often gives a metal weak moments that the real one lacks, so this one's may not be real."]}, "run_times": {"this_property": ["r²SCAN relaxation in a fixed cell, 6 runs (12 atoms, 270 k-points, spin-polarised): from 30 s (1 step) to 2.3 min (3 steps) on 16 vCPUs, summing to 8.3 min."]}}